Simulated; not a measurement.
{"formula": "HfTa2Mn9", "space_group": "R-3m", "property": "magnetic ground state among collinear orders", "method": {"name": "r²SCAN", "program": "dft", "known_error": "On metals of V to Ni other than oxides and halides in our tests, it told rightly whether a magnet has a net moment or is an antiferromagnet in 82 of 96, made strong magnets' net moments 14% too large on average, and gave moments to 13 of 22 that have no magnetic order. Its competing phases and elements may have used any of our builds. Put on one zero, their energies agreed within 0.13 meV per atom in nine of ten, but about one magnetic run in fifty ended in another state."}, "notes": ["The moments are spins alone, and a site's is that within a sphere whose radius is about 0.4 of its atom's shortest bond.", "A label such as Mn1 counts that element's sites, in the structure's order.", "The values with spin–orbit coupling rest on a further run, with no atom moved and the spins started along c. All the others leave it out.", "Plain r²SCAN's moments in the antiferromagnetic metals that we tested were about right where the measured ones are large, but 1 to 2 μB too high where those are about 2 μB or less. Plain r²SCAN also gives moments, small or large, to many metals that have no magnetic order.", "r²SCAN's large moments on Mn made several metals' volumes over 5% too large in our tests."], "caution": "Some of these results are doubtful; see the notes after them.", "structure": {"cell": {"a": 4.994, "c": 24.101}, "sites": [["Hf", "3a", 0, 0, 0], ["Ta", "6c", 0, 0, 0.1417], ["Mn", "3b", 0, 0, 0.5], ["Mn", "6c", 0, 0, 0.3368], ["Mn", "18h", 0.1617, 0.8383, 0.2473]], "relaxed_in": "r²SCAN", "starting_structure": "a calculated one from the Alexandria database"}, "values": {"magnetic_order": "antiferromagnetic", "kind_of_order_is_decided_in_this_method": true, "net_moment_μB_per_formula_unit": 0.0, "site_moments_μB": {"Ta": [0.19, -0.19], "Mn1": [2.53, -2.53], "Mn2": [3.15, -3.15], "Mn3": [2.9, -2.9, 2.72, -2.72]}, "with_spin_orbit": {"sizes_of_spin_moments_μB": {"Ta": 0.18, "Mn": {"from": 2.53, "to": 3.14}}}, "without_it_on_the_same_k_points": {"sizes_of_spin_moments_μB": {"Ta": 0.19, "Mn": {"from": 2.53, "to": 3.15}}}, "list_of_orders": [{"order": "the ground state's order (spins opposed in 2/3 of the Mn3–Mn3 pairs at 2.41 Å and all of the Mn1–Mn3 pairs at 2.43 Å)", "energy_meV_per_magnetic_atom": -189}, {"order": "spins opposed in 1/3 of the Mn3–Mn3 pairs at 2.41 Å and 5/6 of the Mn1–Mn3 pairs at 2.43 Å", "energy_meV_per_magnetic_atom": -169}, {"order": "spins opposed in none of the Mn3–Mn3 pairs at 2.41 Å and all of the Mn1–Mn3 pairs at 2.43 Å", "energy_meV_per_magnetic_atom": -169}, {"order": "parallel spins (1.1 to 2.7 μB on Mn)", "energy_meV_per_magnetic_atom": 0}]}, "ground_state": {"method": "r²SCAN", "program": "dft", "energy_above_hull_meV_per_atom": 79}, "notes_on_the_results": {"notes": ["By their coarse meshes of k-points, the list's energies can be several meV off.", "Spins are opposed in 2/3 of the Mn3–Mn3 pairs at 2.42 Å and in all of the Mn1–Mn3 pairs at 2.45 Å.", "This is the lowest state found from 72 collinear starts. The list's distances and energies, per Mn, are from rougher runs with fewer k-points, on one structure close to the final one. With the two compared states relaxed and with the full k-points, this state lies 157 meV per Mn below parallel spins. The list leaves out further states, from −166 up.", "In its magnetic order, a distortion strains the crystal by up to 1.3% and shifts atoms by up to 0.08 Å, which is averaged out in the structure that is given."]}}